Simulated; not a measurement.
{"formula": "CoIrPt14", "space_group": "Amm2", "property": "electric field gradients and quadrupole couplings", "method": {"name": "r²SCAN", "program": "dft", "known_error": "These runs use the DFT code's usual PAW data, as the ground state did."}, "notes": ["The gradients are for atoms at rest. Vzz is the tensor's principal value of largest size. A coupling is the size of eQVzz/h, for the isotope's tabulated quadrupole moment Q (Stone, IAEA, INDC(NDS)-0833, 2021). A site's number counts its element's sites in the structure's order.", "Spin–orbit coupling is left out, which can move the gradients at and beside Ir and Pt. In our tests it moved some heavy elements' by next to nothing, and Bi's in Bi₂Se₃ by over half.", "The gradients are those of the magnetic state, whose order, uneven filling of the orbitals or slight distortion can give a site a gradient or an asymmetry that the structure's symmetry forbids. Where it makes a site's atoms differ, the largest is given. An NQR line leaves out the hyperfine field of that order, which would split it.", "The remaining notes are on the crystal's structure and ground state.", "r²SCAN puts the magnetic metals Cr, Fe and Co too low in energy beside many of their compounds, so one that has been made can seem unstable, most of all where that element is among its competing phases.", "r²SCAN can give a metal moments that are too large, or that the real one lacks, and can choose the wrong order."], "caution": "Some of these results are doubtful; see the notes after them.", "values": {"sites": {"Co": {"Vzz_1e21_V_per_m2": 1.78, "asymmetry": 0.69, "isotope": "59Co", "quadrupole_coupling_size_MHz": 18.1, "highest_NQR_line_MHz": 3.68}, "Ir": {"Vzz_1e21_V_per_m2": 2.52, "asymmetry": 0.81, "Vzz_axis": "along a", "isotope": "191Ir", "quadrupole_coupling_size_MHz": 49.8, "highest_NQR_line_MHz": 27.5}, "Pt1": {"Vzz_1e21_V_per_m2": -1.24, "asymmetry": 0.18}, "Pt2": {"Vzz_1e21_V_per_m2": -3.58, "asymmetry": 0.69}, "Pt3": {"Vzz_1e21_V_per_m2": -0.97, "asymmetry": 0.46}, "Pt4": {"Vzz_1e21_V_per_m2": 2.13, "asymmetry": 0.5}, "Pt5": {"Vzz_1e21_V_per_m2": 2.68, "asymmetry": 0.94}, "Pt6": {"Vzz_1e21_V_per_m2": 1.12, "asymmetry": 0.03}, "Pt7": {"Vzz_1e21_V_per_m2": 2.57, "asymmetry": 0.4}}}, "structure": {"cell": {"a": 9.157, "b": 5.51, "c": 9.574}, "sites": [["Co", "2a", 0, 0, 0], ["Ir", "2a", 0, 0, 0.4952], ["Pt", "2b", 0.5, 0, 0.1622], ["Pt", "2b", 0.5, 0, 0.6636], ["Pt", "4c", 0.2468, 0, 0.8299], ["Pt", "4c", 0.2475, 0, 0.3299], ["Pt", "4d", 0, 0.2507, 0.2489], ["Pt", "4e", 0.5, 0.2502, 0.9134], ["Pt", "8f", 0.2415, 0.2486, 0.0776]], "relaxed_in": "r²SCAN", "starting_structure": "a calculated one from the Alexandria database"}, "ground_state": {"method": "r²SCAN", "program": "dft", "energy_above_hull_meV_per_atom": 63, "magnetic_order": "ferromagnetic"}, "notes_on_the_results": {"notes": ["At Ir, a coarser mesh of k-points changes the gradient by 5%.", "The gradient at Pt1, Pt2, Pt3, Pt4, Pt5, Pt6 and Pt7 is what is left of large parts that cancel.", "The gradient at Ir is less sure than the known error says.", "At Co, Pt1, Pt2, Pt3, Pt4, Pt5, Pt6 and Pt7, a coarser mesh of k-points may change the gradient by up to a quarter, or by 0.04 × 10²¹ V/m² where it is small.", "We haven't compared a gradient at Pt1, Pt2, Pt3, Pt4, Pt5, Pt6 and Pt7 with measurement, so the known error doesn't cover it.", "Where the asymmetry is near 1, Vzz's sign and axis say little."]}, "run_times": {"this_property": ["r²SCAN single point with electric field gradients (16 atoms, 768 k-points, spin-polarised): 2.9 min on 16 vCPUs (Intel Xeon).", "r²SCAN single point with electric field gradients on a coarser k-mesh as a check (16 atoms, 384 k-points, spin-polarised): 2.5 min on 16 vCPUs (Intel Xeon).", "Together these used 86 vCPU-minutes."]}}